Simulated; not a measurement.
{"formula": "K5AgP2", "space_group": "P6_3/mmc", "property": "Bader charges", "method": {"name": "r²SCAN+rVV10, with Bader's analysis of the density", "program": "our DFT code", "known_error": "In our tests on over 100 crystals, our DFT code's and VASP's mean charges of an element differed by 0.01 e in the median, and by about 0.3 e at most, in perchlorates, where our DFT code's match a calculation with all the electrons."}, "notes": ["A Bader charge is not an oxidation state: in a salt it's usually smaller, and in an alloy it also counts how the atoms share the space.", "Our own script averages the atoms' charges, and gives any maximum of the density on a bond between two like atoms of a non-metal or metalloid to those atoms."], "caution": "The crystal's structure or ground state is in some doubt; see the notes after the results.", "values": {"mean_charges_e": {"K": 0.73, "Ag": -0.42, "P": -1.6}, "mean_basin_volumes_Å3": {"K": 24.9, "Ag": 33.2, "P": 48.7}}, "structure": {"cell": {"a": 5.619, "c": 18.749}, "sites": [["K", "2c", "1/3", "2/3", 0.25], ["K", "4e", 0, 0, 0.1423], ["K", "4f", "1/3", "2/3", 0.0499], ["Ag", "2d", "1/3", "2/3", 0.75], ["P", "4f", "1/3", "2/3", 0.6217]], "relaxed_in": "r²SCAN+rVV10", "starting_structure": "a calculated one from the Alexandria database"}, "ground_state": {"method": "r²SCAN+rVV10", "program": "our DFT code", "energy_above_hull_meV_per_atom": 3, "magnetic_order": "none"}, "notes_on_the_results": {"notes": ["The remaining notes are on the crystal's structure and ground state.", "At its size, the gap in r²SCAN+rVV10 is typically 20 to 40% too narrow, by our tests, and can be under half the real one."]}, "run_times": {"this_property": ["Our DFT code, r²SCAN+rVV10 single point with Bader charges (16 atoms, 98 k-points): 54 s on 4 vCPUs (Intel Xeon)."]}}